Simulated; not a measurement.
{"material": "amorphous SiO₂/largely crystalline HfO₂ with an oxide layer of 75% Ti and 25% Dy", "family": "dipole layers between amorphous silica and largely crystalline hafnia", "design": {"dopant": "Dy", "codopant": "Ti", "share": 75}, "added_cations_1e14_per_cm2": {"Dy": 1.81, "Ti": 5.44}, "method": "Learned potentials made this structure. NEP89 quenched the two films, and PET-MAD relaxed them, and then, with every mass set to 25 u, melted the middle of the stack at 5000 K, held it at 3200 K for 4.5 ps, cooled it to 1400 K in 9 ps and then to 100 K, and relaxed it. r²SCAN in our DFT code at 500 eV (PAW, Γ point, dipole correction) then relaxed it for up to 12 steps, towards 0.12 eV/Å. Atoms tagged 0 stayed where the potentials put them, and those tagged 2 moved as one body. The undoped stacks' and crystalline oxides' values were calculated beforehand in our DFT code, with the same PAW files. A threshold shift is the vacuum step of a blank, which is the same stack with a layer of HfO₂, less this stack's. The learned potential is poor for open 4f shells, so it melted Y in place of Dy, and only the DFT relaxation tells the two apart. There Dy is trivalent, with its 4f electrons held in the core, so their levels are left out of the gap.", "check_against_measurements": "This method missed its check: for six elements, differences between mean shifts were 0.32 V off, where 0.25 was allowed and predicting no change gives 0.44. That supports a large change's direction, and not its size. The other quantities are unchecked. Measured with Dy alone, in other stacks: about −0.25 V from a 1 nm cap, of which an unknown share reached the interface (Van Elshocht et al., Journal of Vacuum Science and Technology B 27, 209, 2009). Measured with Ti alone, in other stacks: about +0.25 V for 1 nm of its oxide (Maeng et al., Applied Physics Letters 96, 082905, 2010).", "limits": "There is no silicon channel, gate metal or fixed charge, and the layer was put at the interface by hand. The potentials have no explicit long-range electrostatics. PET-MAD's energies favour large dipoles more than r²SCAN's do, so it probably exaggerates differences between layers. The slab's free faces can set its gap. The melt's height is fixed by an assumed volume for each oxide, which the added thickness mostly repeats.", "note": "This is one small glass. Its step scatters from glass to glass by 0.6 to 1.2 V, depending on the layer, so only the mean of many is a prediction. A state's shares are as our DFT code divides it among the atoms, and another division would give other shares.", "caution": "Some of these results are doubtful; see the notes after them.", "zero_of_the_shifts": "The blank only adds HfO₂ to HfO₂, which should shift nothing, yet its vacuum step lies 0.26 ± 0.05 V from that of the stack with no layer, for an unknown cause. So the zero of these shifts is unsure by about that much, and those from the blank were mostly more negative than the measured ones. This layer's mean shift is negative from the blank and positive from the stack with no layer, so the calculation doesn't show which way it moves a threshold.", "threshold_shift_of_all_cells_V": {"mean": -0.011, "standard_error": 0.064, "cells": 127, "mean_from_the_stack_with_no_layer": 0.257}, "r2SCAN": {"vacuum_step_hafnia_less_silica_eV": -2.077, "slab_gap_eV": 2.7, "highest_filled_state_shares": {"Si": 0.03, "O": 0.95, "Hf": 0.0, "Ti": 0.01, "Dy": 0.02}, "lowest_empty_state_shares": {"Si": 0.01, "O": 0.22, "Hf": 0.02, "Ti": 0.74, "Dy": 0.01}, "threshold_shift_V": 0.533, "largest_force_left_eV_per_angstrom": 0.116, "dopants": {"Dy": {"effective_coordination_number": 5.24, "oxygen_bond_angstrom": 2.242, "share_of_its_oxygens_on_Si": 0.42, "share_of_its_oxygens_on_Hf": 0.5}, "Ti": {"effective_coordination_number": 4.19, "oxygen_bond_angstrom": 1.859, "share_of_its_oxygens_on_Si": 0.43, "share_of_its_oxygens_on_Hf": 0.38}}, "Si_O_Si_bridges": 41, "oxygens_on_one_Si": 14, "O_O_bonds": 0}, "structure_from_the_learned_potentials": {"cell_angstrom": [10.5, 10.5, 29.0], "elements": "Si O Si Si Si O O O O Si O O Si O O O O O Si O O Si O O Si Si O Si O Si O O O O Si O O Si O Si O O O Si Si O Si Si Si O Si O O O Si O O O O O O O O Si O O O O O Si O O Hf O Hf O O O O O O Hf O O O Hf Hf O Hf O O Hf Hf Hf O O Hf O Hf O O Hf Hf Hf O Hf O O O Hf O O Hf Hf Hf O O O O O O Hf O O Hf O O O O O O O O O O Hf O O Hf Hf O O O O O O O Ti O Dy O Ti O O O Dy O Ti O Ti O Ti Ti O O O O", "tags": "00001001110001000001110011011001110110111000011011000011100110111100100022121212221221212222211121112112212222112212212112211122222111111211111111111111111111111111111", "positions_angstrom": [[8.664, 9.329, 6.244], [10.185, 8.838, 6.183], [7.684, 6.596, 6.097], [7.259, 2.282, 8.523], [6.515, 9.562, 10.989], [2.057, 10.131, 6.165], [5.978, 1.662, 7.729], [0.389, 6.352, 11.958], [2.998, 9.591, 13.819], [2.733, 2.336, 9.122], [9.453, 3.037, 5.25], [3.985, 9.291, 7.64], [4.941, 5.082, 6.27], [10.025, 10.098, 9.744], [10.035, 4.465, 7.499], [1.264, 8.725, 8.228], [8.048, 9.364, 7.764], [1.68, 3.224, 8.296], [7.469, 8.053, 8.563], [3.465, 1.277, 15.912], [3.746, 7.439, 9.911], [8.1, 1.936, 14.869], [6.226, 5.941, 5.754], [8.746, 0.332, 5.633], [5.209, 4.302, 9.172], [4.347, 6.477, 11.13], [8.416, 2.32, 7.407], [8.954, 0.577, 10.496], [4.101, 3.14, 9.36], [5.539, 1.998, 6.183], [4.389, 0.881, 5.913], [8.459, 5.868, 11.027], [10.08, 7.444, 9.684], [7.828, 1.305, 9.611], [3.386, 0.126, 6.954], [2.045, 1.926, 10.527], [0.318, 4.917, 9.887], [2.026, 5.938, 6.117], [7.933, 10.341, 11.49], [3.067, 2.842, 15.947], [6.715, 3.682, 9.122], [6.88, 1.986, 5.26], [7.811, 8.13, 5.496], [4.512, 8.522, 8.941], [0.859, 4.606, 8.413], [9.868, 1.782, 11.094], [0.89, 1.773, 11.632], [1.22, 8.806, 6.607], [0.525, 3.375, 14.186], [5.085, 5.219, 10.467], [9.922, 4.499, 5.87], [8.8, 5.603, 5.475], [1.813, 5.718, 7.718], [5.887, 7.891, 8.422], [10.011, 6.122, 10.63], [1.029, 2.946, 12.733], [5.225, 9.69, 9.934], [4.932, 5.23, 7.874], [3.539, 5.602, 5.652], [1.509, 8.786, 10.928], [1.078, 0.4, 12.441], [0.9, 5.006, 5.354], [3.822, 3.828, 14.861], [0.487, 8.786, 9.65], [7.484, 8.368, 10.191], [5.54, 7.253, 11.928], [4.967, 3.49, 5.959], [1.839, 7.519, 5.864], [7.307, 8.032, 13.683], [8.409, 1.913, 5.836], [7.998, 6.759, 7.711], [3.024, 1.074, 8.198], [6.248, 5.236, 22.224], [7.359, 3.486, 21.934], [4.717, 10.435, 19.641], [10.081, 10.484, 21.736], [10.192, 7.608, 15.521], [7.69, 1.737, 23.748], [1.9, 7.287, 14.196], [4.881, 1.734, 23.7], [10.08, 3.479, 21.732], [3.583, 10.484, 23.323], [6.098, 8.654, 20.124], [2.111, 10.483, 21.931], [7.361, 10.489, 21.934], [8.725, 8.996, 14.677], [0.996, 1.734, 22.213], [5.89, 5.218, 20.035], [0.998, 8.734, 22.216], [2.439, 8.735, 23.746], [2.438, 1.736, 23.739], [8.836, 3.484, 23.321], [0.998, 5.232, 22.214], [6.941, 5.238, 18.21], [5.793, 3.359, 18.009], [3.644, 8.79, 19.356], [6.248, 8.738, 22.222], [6.115, 1.833, 20.122], [10.107, 7.183, 19.566], [8.177, 3.764, 18.938], [4.832, 10.487, 21.74], [4.579, 7.079, 19.656], [1.819, 5.006, 18.065], [8.835, 10.486, 23.323], [7.692, 5.235, 23.75], [9.996, 3.3, 19.642], [10.133, 1.735, 23.692], [4.882, 5.235, 23.698], [2.11, 6.984, 21.932], [6.245, 1.737, 22.223], [5.709, 9.847, 12.353], [0.682, 0.035, 15.221], [3.584, 6.983, 23.324], [3.581, 3.484, 23.323], [0.032, 10.454, 19.545], [10.078, 6.983, 21.732], [4.882, 8.734, 23.696], [0.77, 1.796, 20.176], [2.439, 5.234, 23.744], [0.488, 5.194, 19.952], [0.408, 3.542, 17.875], [8.838, 6.984, 23.324], [7.692, 8.74, 23.749], [8.148, 1.851, 16.514], [4.495, 3.366, 19.533], [2.603, 8.77, 16.437], [4.83, 6.984, 21.739], [10.134, 5.232, 23.689], [4.83, 3.484, 21.74], [2.111, 3.486, 21.927], [10.134, 8.729, 23.692], [8.348, 6.643, 18.682], [9.033, 9.022, 19.186], [0.858, 8.677, 20.154], [6.274, 10.497, 18.244], [7.284, 8.567, 18.276], [0.845, 6.882, 17.996], [7.36, 6.988, 21.939], [7.203, 1.874, 18.365], [5.848, 4.466, 14.753], [10.236, 8.588, 13.199], [9.109, 1.404, 18.925], [3.375, 5.297, 19.344], [7.787, 8.879, 16.417], [6.877, 5.128, 16.236], [0.849, 4.945, 14.258], [3.283, 5.973, 12.275], [2.963, 5.769, 14.128], [6.786, 2.715, 14.449], [10.422, 1.597, 16.728], [3.643, 1.596, 19.484], [2.395, 10.291, 15.453], [0.925, 0.177, 17.873], [1.47, 2.78, 15.416], [2.309, 5.818, 16.262], [5.099, 8.494, 13.723], [8.812, 6.044, 13.673], [1.393, 7.451, 16.22], [3.112, 3.474, 17.445], [7.41, 6.421, 12.452], [9.559, 2.784, 14.608], [1.406, 9.188, 12.704], [10.47, 6.59, 13.698], [5.804, 7.053, 18.069], [8.354, 0.431, 14.372], [4.58, 6.328, 14.597], [6.483, 5.042, 13.004]]}, "structure_after_r2SCAN": {"cell_angstrom": [10.5, 10.5, 29.0], "elements": "Si O Si Si Si O O O O Si O O Si O O O O O Si O O Si O O Si Si O Si O Si O O O O Si O O Si O Si O O O Si Si O Si Si Si O Si O O O Si O O O O O O O O Si O O O O O Si O O Hf O Hf O O O O O O Hf O O O Hf Hf O Hf O O Hf Hf Hf O O Hf O Hf O O Hf Hf Hf O Hf O O O Hf O O Hf Hf Hf O O O O O O Hf O O Hf O O O O O O O O O O Hf O O Hf Hf O O O O O O O Ti O Dy O Ti O O O Dy O Ti O Ti O Ti Ti O O O O", "tags": "00001001110001000001110011011001110110111000011011000011100110111100100022121212221221212222211121112112212222112212212112211122222111111211111111111111111111111111111", "positions_angstrom": [[8.664, 9.329, 6.244], [10.185, 8.838, 6.183], [7.684, 6.596, 6.097], [7.259, 2.282, 8.523], [6.542, 9.551, 10.974], [2.057, 10.131, 6.165], [5.978, 1.662, 7.729], [0.59, 6.369, 11.98], [3.139, 9.587, 13.792], [2.742, 2.344, 9.115], [9.453, 3.037, 5.25], [3.985, 9.291, 7.64], [4.941, 5.082, 6.27], [10.051, 10.149, 9.729], [10.035, 4.465, 7.499], [1.264, 8.725, 8.228], [8.048, 9.364, 7.764], [1.68, 3.224, 8.296], [7.469, 8.053, 8.563], [3.714, 1.247, 15.878], [3.8, 7.444, 9.961], [8.329, 1.904, 14.895], [6.226, 5.941, 5.754], [8.746, 0.332, 5.633], [5.222, 4.308, 9.169], [4.452, 6.483, 11.158], [8.416, 2.32, 7.407], [8.978, 0.607, 10.506], [4.104, 3.156, 9.374], [5.539, 1.998, 6.183], [4.389, 0.881, 5.913], [8.615, 5.905, 11.117], [10.168, 7.494, 9.775], [7.854, 1.353, 9.637], [3.386, 0.126, 6.954], [2.058, 1.916, 10.513], [0.369, 4.934, 9.898], [2.026, 5.938, 6.117], [7.966, 10.324, 11.467], [3.304, 2.805, 15.924], [6.724, 3.692, 9.096], [6.88, 1.986, 5.26], [7.811, 8.13, 5.496], [4.512, 8.522, 8.941], [0.859, 4.606, 8.413], [9.897, 1.787, 11.15], [0.933, 1.828, 11.647], [1.22, 8.806, 6.607], [0.715, 3.385, 14.206], [5.163, 5.23, 10.466], [9.922, 4.499, 5.87], [8.8, 5.603, 5.475], [1.813, 5.718, 7.718], [5.887, 7.891, 8.422], [10.153, 6.159, 10.688], [1.118, 3.046, 12.694], [5.253, 9.695, 9.922], [4.932, 5.23, 7.874], [3.539, 5.602, 5.652], [1.606, 8.939, 10.895], [1.16, 0.509, 12.541], [0.9, 5.006, 5.354], [4.076, 3.794, 14.863], [0.533, 8.854, 9.661], [7.496, 8.339, 10.191], [5.65, 7.248, 11.962], [4.967, 3.49, 5.959], [1.839, 7.519, 5.864], [7.432, 8.09, 13.726], [8.409, 1.913, 5.836], [7.998, 6.759, 7.711], [3.024, 1.074, 8.198], [6.553, 5.175, 22.25], [7.665, 3.426, 21.959], [5.037, 10.379, 19.665], [10.386, 10.423, 21.762], [10.458, 7.626, 15.55], [7.996, 1.676, 23.773], [2.137, 7.241, 14.261], [5.187, 1.673, 23.725], [10.385, 3.418, 21.758], [3.889, 10.423, 23.348], [6.416, 8.593, 20.159], [2.417, 10.422, 21.956], [7.667, 10.428, 21.96], [8.937, 8.96, 14.693], [1.302, 1.672, 22.239], [6.209, 5.162, 20.062], [1.303, 8.673, 22.241], [2.745, 8.674, 23.771], [2.744, 1.675, 23.765], [9.141, 3.423, 23.346], [1.303, 5.172, 22.24], [7.257, 5.186, 18.225], [6.09, 3.304, 18.039], [3.975, 8.73, 19.379], [6.554, 8.677, 22.248], [6.431, 1.77, 20.159], [10.419, 7.131, 19.589], [8.48, 3.706, 18.969], [5.137, 10.426, 21.766], [4.899, 7.018, 19.677], [2.113, 4.961, 18.08], [9.14, 10.425, 23.348], [7.998, 5.174, 23.776], [10.306, 3.242, 19.661], [10.439, 1.674, 23.718], [5.188, 5.174, 23.724], [2.415, 6.923, 21.958], [6.551, 1.676, 22.249], [5.75, 9.835, 12.344], [0.905, 0.008, 15.255], [3.89, 6.922, 23.35], [3.887, 3.423, 23.349], [0.343, 10.399, 19.552], [10.384, 6.922, 21.758], [5.187, 8.672, 23.721], [1.073, 1.736, 20.204], [2.744, 5.173, 23.77], [0.818, 5.128, 19.987], [0.694, 3.5, 17.89], [9.143, 6.923, 23.349], [7.997, 8.679, 23.775], [8.392, 1.81, 16.539], [4.811, 3.32, 19.571], [2.883, 8.74, 16.424], [5.136, 6.923, 21.765], [10.439, 5.171, 23.715], [5.136, 3.423, 21.766], [2.416, 3.425, 21.953], [10.439, 8.668, 23.717], [8.664, 6.589, 18.692], [9.349, 8.958, 19.225], [1.171, 8.625, 20.177], [6.584, 10.436, 18.285], [7.598, 8.511, 18.315], [1.124, 6.828, 18.017], [7.665, 6.926, 21.965], [7.504, 1.825, 18.396], [6.096, 4.449, 14.78], [10.448, 8.61, 13.224], [9.422, 1.357, 18.925], [3.696, 5.242, 19.349], [8.102, 8.873, 16.478], [7.153, 5.085, 16.253], [1.009, 4.954, 14.34], [3.435, 5.949, 12.329], [3.197, 5.731, 14.183], [7.015, 2.695, 14.489], [10.666, 1.575, 16.746], [3.976, 1.544, 19.495], [2.615, 10.269, 15.451], [1.207, 0.143, 17.878], [1.71, 2.747, 15.376], [2.589, 5.78, 16.292], [5.233, 8.485, 13.755], [9.009, 6.19, 13.73], [1.661, 7.423, 16.237], [3.365, 3.423, 17.421], [7.569, 6.481, 12.51], [9.776, 2.762, 14.658], [1.55, 9.302, 12.681], [10.705, 6.608, 13.731], [6.122, 6.996, 18.092], [8.585, 0.403, 14.391], [4.818, 6.296, 14.623], [6.721, 5.046, 13.041]]}, "notes_on_the_results": {"known_limit": "Where our DFT code holds a lanthanide's 4f shell in the core, it uses pslibrary's PAW files with an added f projector. That projector was set by agreement with VASP, so a repeat in VASP isn't wholly independent. "}, "run_times": ["melt and quench of 2 cells with the learned potential PET-MAD, 64 runs (167 atoms): 2,048 to 5,146 s each on 4 vCPUs (AMD EPYC, Intel Xeon).", "r²SCAN relaxation in our DFT code, 127 runs (167 atoms): 100 to 1,174 s each on 16 vCPUs (AMD EPYC, Intel Xeon).", "HSE06 single point in our DFT code, 4 runs (167 atoms): 507 to 1,115 s each on 16 vCPUs (AMD EPYC, Intel Xeon)."]}